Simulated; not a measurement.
{"formula": "KSn2(PO4)3", "space_group": "R-3c", "property": "Bader charges", "method": {"name": "r²SCAN, with Bader's analysis of the density", "program": "our DFT code", "known_error": "In our tests on over 100 crystals, our DFT code's and VASP's mean charges of an element differed by 0.01 e in the median, and by about 0.3 e at most, in perchlorates, where our DFT code's match a calculation with all the electrons."}, "notes": ["A Bader charge is not an oxidation state: in a salt it's usually smaller, and in an alloy it also counts how the atoms share the space.", "Our own script averages the atoms' charges, and gives any maximum of the density on a bond between two like atoms of a non-metal or metalloid to those atoms.", "The values leave out spin–orbit coupling.", "The remaining notes are on the crystal's structure and ground state.", "The gap in r²SCAN is typically 20 to 30% too narrow, by our tests."], "caution": "The crystal's structure or ground state is in some doubt; see the notes after the results.", "structure": {"cell": {"a": 8.552, "c": 23.658}, "sites": [["K", "6b", 0, 0, 0], ["Sn", "12c", 0, 0, 0.1513], ["P", "18e", 0.2883, 0, 0.25], ["O", "36f", 0.0252, 0.1944, 0.9035], ["O", "36f", 0.0556, 0.2188, 0.1984]], "relaxed_in": "r²SCAN", "starting_structure": "a calculated one from the Materials Cloud three-dimensional crystals database, as copied in the data set Massive Atomic Diversity"}, "values": {"mean_charges_e": {"K": 0.9, "Sn": 2.8, "P": 3.92, "O": -1.52}, "mean_basin_volumes_Å3": {"K": 20.4, "Sn": 9.4, "P": 2.7, "O": 16.4}}, "ground_state": {"method": "r²SCAN", "program": "our DFT code", "energy_above_hull_meV_per_atom": 8, "magnetic_order": "none"}, "notes_on_the_results": {"notes": ["The basins leave out 2% of the cell, where the density is under 0.001 electrons per bohr³.", "The remaining notes are on the crystal's structure and ground state.", "The crystal lies 8 meV per atom above another structure of this formula, a measured one (COD 2230978) in space group R-3."]}, "run_times": {"this_property": ["Our DFT code, r²SCAN single point with Bader charges (36 atoms, 108 k-points): 21 s on 16 vCPUs (AMD EPYC)."]}}